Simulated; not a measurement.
{"formula": "ScMgGe", "space_group": "Pnma", "property": "orbital make-up of the electronic states", "method": {"name": "r²SCAN, with Löwdin's projections of the states", "program": "our DFT code", "known_error": "In our tests on 61 crystals, our DFT code and VASP agreed within 0.05 eV on a centre and 1 point on a share nine times in ten, but another choice of orbitals often changes a share by 10 to 60% of itself, and typically moves a centre by 0.1 eV, or by 0.3 for an early metal's d and 0.7 for a metal's p."}, "notes": ["Our DFT code projects the states on free atoms' orbitals, made orthogonal by Löwdin's method, and our own script averages over energy, so counts and shares are approximate.", "A shell's centre is the mean energy of the middle 80% of its filled states, over all its element's atoms, and its marks are the means around their 10% and 90% points. Its count includes its share of the bonds, so a formally empty shell has one too.", "Energies are from the Fermi level, and states are counted down to −17 eV. A shell may have gaps between its marks, so its centre is a mean and needn't be a level. Weight in a distant band can pull a mark far out, and the centre too.", "Densities of states are of both spins, and are converged to about 5%, except beside narrow peaks and in dips. Those at the Fermi level are averaged over about 0.1 eV, so beside a steep edge they take in its tail.", "The rest of the states lies in shells that aren't named, such as most elements' outer s, or in no orbital, as between the atoms. Most metals' empty p shells aren't projected on, so their neighbours' counts and shares take in part of that weight.", "The d shell of Sc is wide enough to take in part of the neighbours' states, so its weight in the filled states and at the Fermi level can be too high."], "caution": "The crystal's structure or ground state is in some doubt; see the notes after the results.", "structure": {"cell": {"a": 6.858, "b": 4.082, "c": 8.367}, "sites": [["Sc", "4c", 0.0347, 0.25, 0.1707], ["Mg", "4c", 0.1435, 0.25, 0.5599], ["Ge", "4c", 0.251, 0.25, 0.8701]], "relaxed_in": "r²SCAN", "starting_structure": "a calculated one from the Alexandria database"}, "values": {"filled_shells": {"Sc 3d": {"electrons_per_atom": 2.0, "centre_eV": -1.73, "lower_mark_eV": -5.5, "upper_mark_eV": -0.2}, "Ge 4s": {"electrons_per_atom": 1.6, "centre_eV": -9.08, "lower_mark_eV": -9.9, "upper_mark_eV": -6.1}, "Ge 4p": {"electrons_per_atom": 3.9, "centre_eV": -2.84, "lower_mark_eV": -4.8, "upper_mark_eV": -1.5}}, "states_at_the_fermi_level_per_eV_per_atom": 0.53, "mean_states_per_eV_per_atom_in_ranges_from_the_fermi_level": {"−1.5 to 0 eV": 0.34, "−0.3 to 0 eV": 0.54, "0 to 0.3 eV": 0.56, "0 to 1.5 eV": 0.63}, "shares_at_the_fermi_level_percent": {"Sc 3d": 74, "Ge 4p": 7, "Ge 4s": 1, "the rest": 19}, "states_at_the_fermi_level_per_eV_per_atom_of_its_element": {"Sc 3d": 1.16, "Ge 4s": 0.011, "Ge 4p": 0.11}}, "ground_state": {"method": "r²SCAN", "program": "our DFT code", "energy_above_hull_meV_per_atom": 33, "magnetic_order": "ferromagnetic"}, "notes_on_the_results": {"notes": ["Within 1.5 eV of the Fermi level the density of states, per eV and atom and averaged over about 0.1 eV, is highest (0.79) at +1.10 eV. Within 1.5 eV of the Fermi level it is lowest (0.17) at −0.90 eV.", "The remaining notes are on the crystal's structure and ground state.", "DFT often gives a metal weak moments that the real one lacks, so this one's may not be real."]}, "run_times": {"this_property": ["Our DFT code, r²SCAN single point with density of states (12 atoms, 225 k-points, 1,280-point k-mesh for the density of states, spin-polarised): 1.9 min on 16 vCPUs (Intel Xeon)."]}}